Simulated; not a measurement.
{"formula": "Au5Zn2", "space_group": "C2/c", "property": "Bader charges", "method": {"name": "r²SCAN, with Bader's analysis of the density", "program": "our DFT code", "known_error": "In our tests on over 100 crystals, our DFT code's and VASP's mean charges of an element differed by 0.01 e in the median, and by about 0.3 e at most, in perchlorates, where our DFT code's match a calculation with all the electrons."}, "notes": ["Sites are numbered by element in the order of the structure's list, and are given only where an element's atoms differ by 0.05 e or more.", "A Bader charge is not an oxidation state: in a salt it's usually smaller, and in an alloy it also counts how the atoms share the space.", "Our own script averages the atoms' charges, and gives any maximum of the density on a bond between two like atoms of a non-metal or metalloid to those atoms.", "Electrons between the atoms, as in an electride, count as an atom's unless the density has a maximum there.", "The values leave out spin–orbit coupling."], "values": {"mean_charges_e": {"Au": -0.27, "Zn": 0.68}, "charges_of_unlike_sites_e": {"Au1": -0.34, "Au2": -0.3, "Au3": -0.2}, "mean_basin_volumes_Å3": {"Au": 18.8, "Zn": 11.2}}, "structure": {"cell": {"a": 12.861, "b": 4.922, "c": 7.365, "beta": 94.02}, "sites": [["Au", "4e", 0, 0.2343, 0.25], ["Au", "8f", 0.1229, 0.1751, 0.9486], ["Au", "8f", 0.2184, 0.3462, 0.3192], ["Zn", "8f", 0.0828, 0.3191, 0.5964]], "relaxed_in": "r²SCAN", "starting_structure": "a calculated one from the Alexandria database"}, "ground_state": {"method": "r²SCAN", "program": "our DFT code", "energy_above_hull_meV_per_atom": 17, "magnetic_order": "none"}, "run_times": {"this_property": ["Our DFT code, r²SCAN single point with Bader charges (14 atoms, 400 k-points): 23 s on 16 vCPUs (AMD EPYC)."]}}